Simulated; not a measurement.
{"formula": "ZrSiO4", "space_group": "I4_1/amd", "property": "large polarons", "method": {"name": "r²SCAN, by Fröhlich's model and Feynman's solution of it, from the band masses, the Born charges and the vibrations at Γ", "program": "dft", "known_error": "In our tests on six simple semiconductors and halides, the electrons' coupling lay within 20% of the value that follows from measurements in five (listed by Devreese, arXiv:cond-mat/0004497) and was half of it in CuCl (whose measured phonon we took from memory), and holes, edges of d or f bands and compounds of Pb, Bi or Po weren't tested."}, "notes": ["Masses are in electron masses, at the polar phonons' energy from each band edge, and α is the Fröhlich coupling. The model leaves out short-range forces, which can trap a carrier whatever its α.", "Here k is in the reciprocal vectors of the cell that is given.", "The remaining notes are on the crystal's structure and ground state.", "The gap in r²SCAN is typically 20 to 30% too narrow, by our tests."], "values": {"electron_frohlich_coupling": 4.79, "electron_polaron_binding_meV": 422, "electron_polaron_mass_m_e": null, "hole_frohlich_coupling": 3.92, "hole_polaron_binding_meV": 341, "hole_polaron_mass_m_e": 8.0, "mean_longitudinal_polar_phonon_meV": 82}, "structure": {"origin_choice": 2, "cell": {"a": 6.624, "c": 5.988}, "sites": [["Zr", "4a", 0, 0.75, 0.125], ["Si", "4b", 0, 0.25, 0.375], ["O", "16h", 0, 0.066, 0.1959]], "relaxed_in": "r²SCAN", "starting_structure": "a measured one from the Crystallography Open Database"}, "ground_state": {"method": "r²SCAN", "program": "dft", "energy_above_hull_meV_per_atom": 0, "magnetic_order": "none"}, "notes_on_the_results": {"notes": ["ε∞ is 3.87 and ε₀ is 12.4, and 1/ε∞ − 1/ε₀, as a mean over directions, is 0.177. The longitudinal polar modes that screen most lie between 52 and 134 meV.", "Electrons, at a point near k = (0.42, 0.39, 0.45): the conductivity mass is 3.9, and α uses ⟨√m⟩² = 4.2. Summed over the polar modes, α is 4.79, and with a mean phonon of 82 meV the length √(ħ/2mω) is 3.3 Å. The polaron is bound by 422 meV, and its mass is 16. With the band's anisotropy, the coupling adds to the polaron's mass, to first order, as α = 5.34 would in a round band. By direction and band, the masses run from about 2.8 to 12 or more, so one mass stands for them only roughly. So heavy a carrier, with so short a length, may really be a small polaron, which this model doesn't describe. The band is no ellipsoid, and by a rough estimate its warping could change the polaron's mass by a tenth to a fifth. By another interpolation of the bands, summed over the whole zone with any other valleys, the conductivity mass is about 3.4 instead, so the polaron's mass counts as no value.", "Holes, at Γ: the conductivity mass is 2.6, and α uses ⟨√m⟩² = 2.9. Summed over the polar modes, α is 3.92, and with a mean phonon of 82 meV the length √(ħ/2mω) is 4.0 Å. The polaron is bound by 341 meV, and its mass is 8.0. With the band's anisotropy, the coupling adds to the polaron's mass, to first order, as α = 4.76 would in a round band. By direction and band, the masses run from about 1.5 to 7.1 or more, so one mass stands for them only roughly. So heavy a carrier, with so short a length, may really be a small polaron, which this model doesn't describe.", "Each band within 0.12 eV of an edge is calculated out to 0.4 Å⁻¹ from it, and interpolated smoothly between the calculated directions. The conductivity mass is from the carriers' mean squared speed in those bands, by Boltzmann's weights. Their kT is set to two fifths of the phonons' energy, so that a parabolic band's current would be carried at that energy.", "For the coupling and the range of masses, a band is taken as a parabola in each direction, which understates α and the polaron's mass where it flattens further out. Where it doesn't reach the phonons' energy, the parabola is fitted where it comes nearest to that, and is rough. In the coupling, a split-off band counts by its Boltzmann factor at 300 K, or is left out if it's over 0.04 eV away and flat in some direction. A polaron's mass is the conductivity mass times the factor that Feynman's whole solution gives for the ellipsoid that best fits its band."]}, "run_times": {"this_property": ["r²SCAN DFPT Γ-point phonons, permittivity and Born charges with their ground state (12 atoms, 4×4×4 k-mesh): 44 s on 16 vCPUs (AMD EPYC).", "r²SCAN single point with band energies (12 atoms, 4×4×4 k-mesh, bands at 393 k-points): 13 s on 16 vCPUs (AMD EPYC).", "r²SCAN single point with band energies, 3 runs (12 atoms, 4×4×4 k-mesh): from 4 s (bands at 1 k-point) to 5 s (bands at 10 k-points) on 4 vCPUs (AMD EPYC), summing to 14 s.", "Together these used 16 vCPU-minutes."]}}